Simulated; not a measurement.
{"formula": "C15H13FN2O3", "space_group": "P-1", "property": "effective masses", "method": {"name": "r²SCAN+rVV10 without spin–orbit coupling or phonons, as the bare bands' conductivity masses, averaged over each edge's carriers at 300 K", "program": "The DFT code and BoltzTraP2 26.3.1"}, "notes": ["A carrier's mass is the harmonic mean over directions.", "The distance to the next band is the least at one k-point, among the states within 0.1 eV of the edge.", "A density-of-states mass gives the effective density of states at 300 K, and can lie under the conductivity mass where a band isn't parabolic.", "Values are capped at 50 mₑ. A heavier mass is only rough, and the interpolation's noise can make it far too light.", "Coordinates of k are in the reciprocal axes of the conventional cell.", "The remaining notes are on the crystal's structure and ground state.", "In a crystal of molecules, the gap in r²SCAN+rVV10 was typically 35 to 45% narrower than by G₀W₀ in our tests."], "structure": {"cell": {"a": 6.969, "b": 7.138, "c": 13.359, "alpha": 101, "beta": 96.38, "gamma": 107.74}, "sites": [["C", "2i", 0.0125, 0.3448, 0.2352], ["C", "2i", 0.0251, 0.9022, 0.2274], ["C", "2i", 0.0258, 0.4839, 0.327], ["C", "2i", 0.0405, 0.7792, 0.1376], ["C", "2i", 0.1403, 0.4444, 0.6632], ["C", "2i", 0.1588, 0.7277, 0.8426], ["C", "2i", 0.1966, 0.9915, 0.3051], ["C", "2i", 0.2179, 0.7372, 0.1225], ["C", "2i", 0.2185, 0.5499, 0.4033], ["C", "2i", 0.3126, 0.5181, 0.7414], ["C", "2i", 0.3252, 0.6602, 0.8312], ["C", "2i", 0.3794, 0.9556, 0.2922], ["C", "2i", 0.388, 0.8266, 0.2011], ["C", "2i", 0.435, 0.9553, 0.6268], ["C", "2i", 0.4852, 0.2656, 0.0873], ["H", "2i", 0.1179, 0.0732, 0.7625], ["H", "2i", 0.1436, 0.2963, 0.2267], ["H", "2i", 0.1337, 0.7714, 0.4949], ["H", "2i", 0.1632, 0.8364, 0.9126], ["H", "2i", 0.2259, 0.2297, 0.593], ["H", "2i", 0.1849, 0.0868, 0.3761], ["H", "2i", 0.2198, 0.6361, 0.0514], ["H", "2i", 0.3527, 0.1805, 0.1163], ["H", "2i", 0.4402, 0.4648, 0.7297], ["H", "2i", 0.4494, 0.3924, 0.0652], ["H", "2i", 0.4993, 0.833, 0.9822], ["H", "2i", 0.4981, 0.3092, 0.4334], ["H", "2i", 0.53, 0.7984, 0.1921], ["O", "2i", 0.1314, 0.3029, 0.5778], ["O", "2i", 0.2972, 0.0321, 0.6205], ["O", "2i", 0.3551, 0.4739, 0.3928], ["N", "2i", 0.2399, 0.7014, 0.4858], ["N", "2i", 0.4173, 0.7837, 0.5578], ["F", "2i", 0.1259, 0.3047, 0.9387]], "relaxed_in": "r²SCAN+rVV10", "starting_structure": "a measured one from the Crystallography Open Database"}, "values": {"electron_mass_mₑ": 20, "electron_masses_by_direction_mₑ": {"at 9° from b": 13, "at 9° from the normal to the bc plane": 17, "at 8° from the normal to the ab plane": "over 50"}, "electron_density_of_states_mass_mₑ": 9.6, "effective_density_of_conduction_states_at_300_K_per_cm3": 7.5e+20, "conduction_bottom_at": "near k = (0.33, 0.08, 0.26)", "distance_to_the_next_conduction_band_eV": 0.05, "hole_mass_mₑ": 34, "hole_masses_by_direction_mₑ": {"at 12° from the normal to the bc plane": 16, "at 11° from b": "over 50", "at 9° from the normal to the ab plane": "over 50"}, "hole_density_of_states_mass_mₑ": 11, "effective_density_of_valence_states_at_300_K_per_cm3": 9.4e+20, "valence_top_at": "zone-boundary point k = (0.5, −0.5, 0.5)", "distance_to_the_next_valence_band_eV": 0.06}, "ground_state": {"method": "r²SCAN+rVV10", "program": "dft", "energy_above_hull_meV_per_atom": 235, "magnetic_order": "none"}, "notes_on_the_results": {"notes": ["Electrons, whose edge lies at a point near k = (0.33, 0.08, 0.26): 12.9 mₑ at 9° from b, 17.2 at 9° from the normal to the bc plane and 68 at 8° from the normal to the ab plane, with a harmonic mean of 19.9. Their density-of-states mass, with all bands and valleys, is 9.60 mₑ. At the edge's own wavevector, the next band lies 0.15 eV higher. Among the states within 0.1 eV of the edge, that vertical distance falls to about 0.05 eV.", "Holes, whose edge lies at the zone-boundary point k = (0.5, −0.5, 0.5): 16.5 mₑ at 12° from the normal to the bc plane, 60 at 11° from b and 87 at 9° from the normal to the ab plane, with a harmonic mean of 33.7. Their density-of-states mass, with all bands and valleys, is 11.2 mₑ. At the edge's own wavevector, the next band lies 0.13 eV lower. Among the states within 0.1 eV of the edge, that vertical distance falls to about 0.06 eV.", "The remaining notes are on the crystal's structure and ground state.", "Its volume ends 6% smaller than in the measured structure from which it began. The calculation leaves out thermal and zero-point expansion."], "on_the_method": {"known_error": "We have no test on crystals of molecules or on bands as narrow as its electrons' and holes', whose masses depend strongly on the functional, and whose real carriers often hop as small polarons."}}, "run_times": {"this_property": ["r²SCAN+rVV10 single point with band energies, 5 runs (68 atoms, 18 k-points): from 6 s (bands at 1 k-point) to 70 s (bands at 320 k-points) on 16 vCPUs, summing to 2.6 min.", "BoltzTraP2, band interpolation and Boltzmann transport (68 atoms, 6 bands, 160 irreducible k-points): 3 s on 4 vCPUs (Intel Xeon).", "Together these used 43 vCPU-minutes."]}}